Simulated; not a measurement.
{"molecule": "MoCl4Br", "what": "The cross section and rate for the ionisation of bromotetrachloromolybdenum by electrons, with its polarisability, in the gas", "formula": "BrCl4Mo", "about": "Each species is calculated as one molecule in vacuum, in its lowest form found. Molecules are chosen to fill series, and some have never been made.", "series": ["The ions of MCl4Br, in the gas", "The ions of MoCl4X, in the gas", "The ions of MoClₙBr, in the gas", "The ions of MoCl₅₋ₙBrₙ, in the gas"], "method": {"structure": "The lowest form found of the neutral, a doublet, from starts that the learned potential OrbMol-v2 proposed. It was relaxed in ωB97X-D3(BJ), in PySCF.", "cross_section": "The binary-encounter-Bethe (BEB) model of Kim and Rudd (Phys. Rev. A 50, 3954), a formula with no fitted constant, on the binding and kinetic energies of Hartree–Fock orbitals from PySCF 2.15.1. Those are in def2-TZVP. The level with the largest share (62%) of the orbital that ωB97X-D3(BJ)'s ion lacks is moved to ωB97M-V's vertical ionisation energy, as is any that lies above that, and the others keep Hartree–Fock's energies, which are often too deep. The rates depend strongly on those levels, so they're rougher than the peak. It's the total over all the ions that a collision gives, but leaves out excitation followed by autoionisation. Orbitals of like energies are listed together. Atoms beyond Ne have that basis uncontracted, and SBKJC core potentials, after Huo and Kim (Chem. Phys. Lett. 319, 576). Ionisation from those cores is left out.", "on_G₀W₀'s_levels": "The same sum, on ωB97X-D3(BJ)'s orbitals in that basis, with their binding energies from PySCF's G₀W₀ (density-fitted, by analytic continuation), and with no level moved. Each estimates a band of the photoelectron spectrum, without spin–orbit coupling, though beyond about 20 eV a real band often breaks up into satellites. Levels that DFT puts deeper than 40 eV only keep DFT's energies, and are marked so. A level's make-up is Löwdin's, in the free atoms' orbitals. Each spin has levels of its own, which only roughly stand for the ion's multiplets.", "dipole_and_polarisability": "ωB97M-V without its VV10 term, in PySCF, with all electrons in x2c-TZVPPall and diffuse functions. The polarisability is the electronic part alone, from the dipole in small static fields."}, "checks_against_measurements": ["On 1 measured peak cross section of a transition metal's compound, BEB on Hartree–Fock's levels is off by 0.30 Å² (2.0%), but that is too few to judge. BEB on G₀W₀'s levels is off by 9.7%.", "The rates, and the cross sections away from the peak, aren't checked.", "On 23 measured first photoelectron bands of transition metals' compounds (mostly closed shells), G₀W₀ is off by a mean of 0.25 eV (2.6%) and at most 0.7 eV, which passes the limit of 5% that was set beforehand. Their deeper levels aren't checked.", "On 16 measured polarisabilities (of hydrides, halides, three metallocenes and OsO4), ωB97M-V is off by a mean of 0.31 Å³ (3.6%), which passes the limit of 6% that was set beforehand, as do its trends. It had no case like this one, so this counts as unchecked."], "doubts": ["Some of these results are doubtful; see the notes after them."], "vertical_ionisation_energy_eV": {"ωB97M-V": 9.46, "PBE0-D3(BJ)": 9.14, "r²SCAN-D4": 8.77, "B2GP-PLYP-D3(BJ)": 8.73, "CCSD(T)": 9.06}, "Hartree–Fock_orbitals_[binding_eV,kinetic_eV,electrons]": [[11.4, 22.8, 1], [11.6, 22.4, 1], [12.0, 36.2, 1, "moved to the ionisation energy"], [12.1, 21.3, 2], [12.1, 25.9, 1], [12.3, 29.4, 1], [12.5, 24.0, 2], [12.7, 26.5, 2], [12.9, 23.1, 2], [14.2, 22.1, 4], [14.4, 23.3, 2], [15.0, 21.4, 1], [15.2, 24.7, 2], [15.7, 23.0, 2], [16.0, 28.1, 4], [16.7, 30.7, 2], [17.6, 41.6, 1], [28.8, 14.8, 2], [29.5, 16.0, 4], [30.4, 15.8, 2], [31.2, 15.9, 2], [54.5, 50.7, 2], [56.3, 50.6, 2], [57.6, 50.6, 2], [87.0, 33.4, 1], [88.7, 33.2, 1]], "BEB_cross_section_Å²": {"10 eV": 0.0367, "12 eV": 0.237, "15 eV": 2.07, "20 eV": 6.85, "30 eV": 13.2, "50 eV": 18.3, "70 eV": 19.2, "100 eV": 18.6, "200 eV": 14.5, "500 eV": 8.41, "1000 eV": 5.06}, "its_peak": {"eV": 72, "Å²": 19.2}, "BEB_rate_coefficient_for_Maxwellian_electrons_m³_per_s": {"kT = 2 eV": {"value": 3.1e-16, "with_the_methods'_highest_and_lowest_ionisation_energies": [3.1e-16, 3.6e-16]}, "kT = 3 eV": {"value": 3.1e-15, "with_the_methods'_highest_and_lowest_ionisation_energies": [3.1e-15, 3.3e-15]}, "kT = 5 eV": {"value": 2.3e-14, "with_the_methods'_highest_and_lowest_ionisation_energies": [2.3e-14, 2.4e-14]}, "kT = 10 eV": {"value": 1.3e-13, "with_the_methods'_highest_and_lowest_ionisation_energies": [1.3e-13, 1.3e-13]}}, "on_G₀W₀'s_levels": {"G₀W₀_levels_[binding_eV,kinetic_eV,electrons,make-up]": [[9.5, 47.1, 1, "45% Mo 4d, 41% Cl 3p"], [10.4, 23.3, 1, "58% Br 4p, 42% Cl 3p"], [10.7, 23.1, 1, "62% Br 4p, 38% Cl 3p"], [11.2, 22.2, 2, "55% Cl 3p, 44% Br 4p"], [11.2, 26.5, 2, "94% Cl 3p"], [11.3, 24.8, 1, "91% Cl 3p"], [11.6, 25.7, 3, "92% Cl 3p"], [11.9, 22.8, 2, "72% Cl 3p, 26% Br 4p"], [13.0, 22.7, 6, "75% Cl 3p, 20% Br 4p"], [13.6, 22.3, 1, "66% Cl 3p, 23% Mo 4d"], [13.8, 25.3, 2, "44% Cl 3p, 30% Br 4p"], [14.2, 24.8, 2, "68% Cl 3p, 30% Mo 4d"], [14.2, 30.8, 1, "50% Mo 4d, 42% Cl 3p"], [14.3, 27.4, 2, "72% Cl 3p"], [14.4, 30.7, 2, "60% Cl 3p, 32% Mo 4d"], [14.9, 31.4, 2, "66% Cl 3p, 27% Mo 4d"], [24.5, 15.4, 2, "74% Br 4s"], [24.7, 16.0, 4, "85% Cl 3s"], [25.4, 15.8, 2, "86% Cl 3s"], [26.1, 15.9, 2, "86% Cl 3s"], [48.7, 50.4, 2, "98% Mo 4p", "DFT's"], [49.9, 50.4, 4, "98% Mo 4p", "DFT's"], [76.8, 33.4, 2, "98% Mo 4s", "DFT's"]], "BEB_cross_section_Å²": {"10 eV": 0.0306, "12 eV": 0.653, "15 eV": 3.69, "20 eV": 9.53, "30 eV": 16.7, "50 eV": 22.0, "70 eV": 22.8, "100 eV": 21.7, "200 eV": 16.7, "500 eV": 9.55, "1000 eV": 5.73}, "its_peak": {"eV": 68, "Å²": 22.8}, "BEB_rate_coefficient_for_Maxwellian_electrons_m³_per_s": {"kT = 2 eV": 5.3e-16, "kT = 3 eV": 4.8e-15, "kT = 5 eV": 3.3e-14, "kT = 10 eV": 1.7e-13}, "agreement": "Its first level, at 9.46 eV, is within 1% of ωB97M-V's vertical ionisation energy without its spin–orbit shift. Its peak is 19% above that on Hartree–Fock's levels, and its rate at kT = 3 eV is 56% above theirs."}, "in_ωB97M-V": {"dipole_moment_D": 0.96, "mean_polarisability_Å³": 19.5}, "atoms_in_ωB97X-D3(BJ)_Å": "Mo 0.000 0.000 0.000; Cl 1.371 -0.013 1.820; Cl -1.281 -0.329 -1.856; Cl -0.559 2.104 0.217; Cl -1.170 -1.619 0.985; Br 1.901 -0.476 -1.330", "notes_on_the_results": {"doubts": ["ωB97M-V is 0.41 eV from CCSD(T) for the vertical ionisation energy, so the main value is unsure.", "CCSD(T) is unsure, since its triples move it by 0.65 eV for the vertical ionisation energy."]}, "run_times": ["ωB97X-D3(BJ) relaxations of a neutral species, with its vibrations, and its single points in four functionals and with spin–orbit coupling, and its ions at that structure, its Hartree–Fock orbitals and its dipole in small fields, in PySCF (6 atoms): 2,539 s on 8 vCPUs (AMD EPYC).", "ωB97X-D3(BJ) single points of a neutral and its cation, with the neutral's Hartree–Fock orbitals and G0W0 levels, in PySCF (6 atoms): 228 s on 8 vCPUs (Intel Xeon)."]}